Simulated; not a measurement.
{"formula": "BaBr2", "space_group": "Pnma", "property": "the cohesive energy, and the share of it that comes from correlation", "method": {"name": "AFQMC on cohesion, starting from the crystal as relaxed in r²SCAN+rVV10", "program": "Our DFT code; VASP 6.6.1", "as_run": ["Our DFT code calculated the energy by auxiliary-field quantum Monte Carlo (AFQMC) for the structure that r²SCAN+rVV10 relaxed, in a supercell of 12 atoms at one k-point, with a basis made from PBEsol's orbitals. VASP carried it to the infinite crystal by the random-phase approximation (RPA) on Hartree–Fock orbitals."], "by_quantity": ["cohesive energy: AFQMC"], "in_general": "Auxiliary-field quantum Monte Carlo (AFQMC), without a constraint, in a supercell of up to 168 electrons, carried to the infinite crystal by Hartree–Fock and the random-phase approximation (RPA). It leaves out vibrations and spin–orbit coupling. Our DFT code does the random walk, with harder atomic datasets than a ground state's, at their own cutoff. VASP gives Hartree–Fock and the RPA. Our own scripts choose the supercells, extrapolate in the basis and the k-mesh, and add the parts.", "caveats": ["The error is judged from tests against measurements, the walk's noise and the supercell's shape."]}, "notes": ["Our DFT code calculated the energy by auxiliary-field quantum Monte Carlo (AFQMC) for the structure that r²SCAN+rVV10 relaxed, in a supercell of 12 atoms at one k-point, with a basis made from PBEsol's orbitals. VASP carried it to the infinite crystal by the random-phase approximation (RPA) on Hartree–Fock orbitals.", "All of these leave out spin–orbit coupling, which lowers a free atom of Br. That would make a measured cohesive energy lower by up to 0.10 eV per atom, which the error doesn't include.", "The error is judged from tests against measurements, the walk's noise and the supercell's shape. Much of it cancels between two forms of one formula, whose corrections have differed by about 0.02 eV per atom in our runs. The walk had 286 orbitals, and was carried to a complete basis by walking with more for each electron in the same cell. The last part of that way is by a rule that we fitted on smaller crystals and free atoms. It adds 0.56 eV per atom to the crystal's energy, which the free atoms' calculated part largely cancels."], "caution": "Some of these results are doubtful; see the notes after them.", "structure": {"cell": {"a": 8.232, "b": 4.932, "c": 9.921}, "sites": [["Ba", "4c", 0.2487, 0.25, 0.1199], ["Br", "4c", 0.0292, 0.25, 0.8294], ["Br", "4c", 0.1438, 0.25, 0.4312]], "relaxed_in": "r²SCAN+rVV10", "starting_structure": "a measured one from the Crystallography Open Database"}, "values": {"cohesive_energy_by_AFQMC_in_eV_per_atom": 4.15, "correction_by_AFQMC_to_the_cohesive_energy_in_eV_per_atom": -0.14, "share_of_the_cohesive_energy_that_comes_from_correlation_in_%": 24}, "notes_on_the_results": {"notes": ["Cohesive energy by AFQMC: 4.15 ± 0.12 eV per atom, from free atoms that are calculated in the same way, without zero-point motion.", "r²SCAN+rVV10 itself gives 4.29 eV per atom, so the correction by AFQMC is −0.14 ± 0.12.", "That correction is under twice its error, so it doesn't quite settle whether the two methods disagree.", "On the same structure, Hartree–Fock gives 3.14 eV per atom, and with the RPA's correlation on its orbitals it gives 3.97. The walk adds 0.18 to that, since the RPA overstates the free atoms' correlation more than the crystal's. So correlation gives 24 ± 2% of the cohesive energy."], "on_the_method": {"uncertainty_of_the_calculation": {"cohesive energy": "0.12 eV per atom"}}}, "run_times": {"this_calculation": ["Our DFT code, PBEsol ground state (12 atoms, 12 k-points): 6 s on 4 vCPUs (AMD EPYC).", "Our DFT code, free-projection AFQMC energy with its PBEsol orbitals (12 atoms, 1 k-point, 88 correlated electrons, 286 orbitals, statistical error of 0.6 meV per atom): 17 min on 32 vCPUs (AMD EPYC).", "Our DFT code, free-projection AFQMC energy with its PBEsol orbitals (12 atoms, 1 k-point, 88 correlated electrons, 528 orbitals, statistical error of 0.7 meV per atom): 53 min on 60 vCPUs (AMD EPYC)."]}}